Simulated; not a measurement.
{"formula": "ScPd6As", "space_group": "P4/mmm", "property": "plasma frequency and Fermi velocity", "method": {"name": "r²SCAN", "program": "The DFT code and BoltzTraP2 26.3.1", "known_error": "In our tests on 28 metals, its plasma frequencies missed the measured ones by 13% in the median and were mostly too high, most of all in the magnets Fe and FeSn, at 1.7 and 2.6 times the measured."}, "notes": ["BoltzTraP2 interpolated the bands from 400 irreducible k-points. The sums over the Fermi surface are at 300 K, without spin–orbit coupling. The plasma frequency is Drude's, unscreened. All electrons are taken to have one mean free path λ, which isn't calculated. Correlations that make electrons heavier are left out."], "structure": {"cell": {"a": 3.944, "c": 7.909}, "sites": [["Sc", "1a", 0, 0, 0], ["Pd", "1c", 0.5, 0.5, 0], ["Pd", "1d", 0.5, 0.5, 0.5], ["Pd", "4i", 0, 0.5, 0.2541], ["As", "1b", 0, 0, 0.5]], "relaxed_in": "r²SCAN", "starting_structure": "a calculated one from the Alexandria database"}, "values": {"plasma_frequency_eV": 3.35, "rms_fermi_velocity_1e5_m_per_s": 4.73, "resistivity_times_mean_free_path_1e-16_ohm_m2": 23.8, "lowest_plasma_frequency_eV": 3.26, "highest_plasma_frequency_eV": 3.51, "resistivity_times_mean_free_path_along_best_axis_1e-16_ohm_m2": 22.6, "resistivity_times_mean_free_path_along_worst_axis_1e-16_ohm_m2": 26.8}, "ground_state": {"method": "r²SCAN", "program": "dft", "energy_above_hull_meV_per_atom": 113, "magnetic_order": "none"}, "notes_on_the_results": {"notes": ["The plasma frequency is 3.26 eV in the ab plane and 3.51 along c, with a root mean square of 3.35. On their own k-mesh, these sums have 0.30 states per eV and atom at the Fermi level.", "The resistivity times λ is 22.6 × 10⁻¹⁶ Ω m² in the ab plane and 26.8 along c, with a harmonic mean of 23.8."]}, "run_times": {"this_property": ["r²SCAN single point with band energies, 2 runs (8 atoms, 384 k-points): 18 s (bands at 72 k-points) and 20 s (bands at 168 k-points) on 4 vCPUs (Intel Xeon).", "r²SCAN single point with band energies, 3 runs (8 atoms, 384 k-points): from 12 s (bands at 400 k-points) to 14 s (bands at 320 k-points) on 16 vCPUs (Intel Xeon), summing to 39 s.", "BoltzTraP2, band interpolation and Boltzmann transport, 3 runs (8 atoms, 8 bands): from 6 s (72 irreducible k-points) to 9 s (400 irreducible k-points) on 4 vCPUs (AMD EPYC), summing to 23 s.", "Together these used 14 vCPU-minutes."]}}